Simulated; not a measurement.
{"material": "amorphous SiO₂/largely crystalline HfO₂ with an oxide layer of 50% B and 50% Sc", "family": "dipole layers between amorphous silica and largely crystalline hafnia", "design": {"dopant": "B", "codopant": "Sc", "share": 50}, "added_cations_1e14_per_cm2": {"B": 3.63, "Sc": 3.63}, "method": "Learned potentials made this structure. NEP89 quenched the two films, and PET-MAD relaxed them, and then, with every mass set to 25 u, melted the middle of the stack at 5000 K, held it at 3200 K for 4.5 ps, cooled it to 1400 K in 9 ps and then to 100 K, and relaxed it. r²SCAN at 500 eV (PAW, Γ point, dipole correction) then relaxed it for up to 12 steps, towards 0.12 eV/Å. Atoms tagged 0 stayed where the potentials put them, and those tagged 2 moved as one body. The undoped stacks' and crystalline oxides' values were calculated beforehand in the DFT code, with the same PAW files. A threshold shift is the vacuum step of a blank, which is the same stack with a layer of HfO₂, less this stack's.", "check_against_measurements": "This method missed its check: for six elements, differences between mean shifts were 0.32 V off, where 0.25 was allowed and predicting no change gives 0.44. That supports a large change's direction, and not its size. The other quantities are unchecked. No measured shift was compared for B. Measured with Sc alone, in other stacks: −0.05 V for a whole film of its oxide, with fixed charge taken out (Adachi et al., ECS Transactions 11(4), 157, 2007).", "limits": "There is no silicon channel, gate metal or fixed charge, and the layer was put at the interface by hand. The potentials have no explicit long-range electrostatics. PET-MAD's energies favour large dipoles more than r²SCAN's do, so it probably exaggerates differences between layers. The slab's free faces can set its gap. The melt's height is fixed by an assumed volume for each oxide, which the added thickness mostly repeats.", "note": "This is one small glass. Its step scatters from glass to glass by 0.6 to 1.2 V, depending on the layer, so only the mean of many is a prediction. A state's shares are as the DFT code divides it among the atoms, and another division would give other shares.", "zero_of_the_shifts": "The blank only adds HfO₂ to HfO₂, which should shift nothing, yet its vacuum step lies 0.26 ± 0.05 V from that of the stack with no layer, for an unknown cause. So the zero of these shifts is unsure by about that much, and those from the blank were mostly more negative than the measured ones. This layer's mean shift is negative from the blank and positive from the stack with no layer, so the calculation doesn't show which way it moves a threshold.", "threshold_shift_of_all_cells_V": {"mean": -0.208, "standard_error": 0.075, "cells": 126, "mean_from_the_stack_with_no_layer": 0.061}, "r2SCAN": {"vacuum_step_hafnia_less_silica_eV": -1.502, "slab_gap_eV": 3.856, "highest_filled_state_shares": {"Si": 0.0, "O": 0.95, "Hf": 0.03, "Sc": 0.01, "B": 0.0}, "lowest_empty_state_shares": {"Si": 0.0, "O": 0.44, "Hf": 0.56, "Sc": 0.0, "B": 0.0}, "threshold_shift_V": -0.038, "largest_force_left_eV_per_angstrom": 0.089, "dopants": {"B": {"effective_coordination_number": 2.97, "oxygen_bond_angstrom": 1.371, "share_of_its_oxygens_on_Si": 0.25, "share_of_its_oxygens_on_Hf": 0.75}, "Sc": {"effective_coordination_number": 4.73, "oxygen_bond_angstrom": 2.064, "share_of_its_oxygens_on_Si": 0.37, "share_of_its_oxygens_on_Hf": 0.74}}, "Si_O_Si_bridges": 42, "oxygens_on_one_Si": 12, "O_O_bonds": 0}, "structure_from_the_learned_potentials": {"cell_angstrom": [10.5, 10.5, 29.0], "elements": "Si O Si O O O O Si Si Si O Si Si O O O O O Si O O O Si Si O O Si O O Si Si O Si O O O O O Si O O Si O O O O O Si Si O O O O Si Si O O O O O O Si Si O O O O Si O Si O O O Hf Hf O Hf Hf O Hf Hf O O O O O O O O O Hf Hf Hf O O O O O O O Hf Hf Hf Hf O O O O Hf O O O Hf O O Hf O O O O O Hf O O O O O Hf O O O O Hf O Hf Hf Hf Hf O O O O O Hf O Sc B B O O O B O O Sc O O O B Sc O Sc O O", "tags": "11111001000011011001110101010110000100111000010100101100000111001011101122211121121121111122211112121112121211111212221211212212111211111211122111111111111111111111", "positions_angstrom": [[6.435, 6.888, 9.795], [6.556, 9.637, 12.332], [1.997, 6.035, 11.768], [3.63, 1.697, 12.163], [7.105, 0.348, 9.847], [4.228, 0.771, 6.142], [3.615, 0.023, 8.497], [0.129, 5.12, 9.705], [8.544, 1.323, 6.258], [1.654, 8.799, 6.763], [7.317, 7.693, 6.24], [6.32, 3.353, 6.294], [7.3, 5.331, 12.54], [7.225, 2.854, 10.021], [10.498, 6.438, 8.684], [6.771, 6.125, 11.218], [9.148, 4.514, 9.817], [3.289, 8.769, 6.593], [4.272, 9.977, 7.112], [6.741, 8.419, 10.091], [0.926, 0.321, 12.366], [8.561, 6.022, 13.327], [1.027, 1.058, 5.974], [5.813, 3.01, 9.297], [3.034, 5.487, 8.159], [4.63, 2.099, 9.818], [7.544, 6.204, 6.882], [0.593, 5.47, 11.207], [8.376, 9.32, 8.123], [5.72, 9.767, 16.29], [8.546, 3.356, 10.774], [3.107, 3.1, 7.269], [0.102, 6.146, 7.104], [7.594, 2.522, 5.71], [7.888, 10.376, 5.842], [9.766, 2.362, 11.122], [9.104, 5.886, 6.575], [1.35, 9.315, 8.304], [3.783, 1.077, 10.712], [9.581, 0.04, 10.329], [1.932, 7.608, 11.857], [2.081, 4.222, 7.804], [1.308, 1.248, 7.579], [0.946, 4.78, 6.796], [2.177, 1.953, 5.196], [2.526, 5.383, 13.192], [8.712, 1.345, 7.903], [6.242, 9.804, 10.731], [7.343, 9.203, 6.843], [6.665, 4.953, 6.302], [5.258, 2.866, 15.659], [1.139, 9.95, 5.716], [4.666, 10.188, 10.773], [4.019, 5.587, 9.438], [8.544, 0.18, 9.027], [5.803, 9.532, 7.234], [6.145, 2.661, 7.773], [0.892, 7.412, 6.454], [7.179, 6.339, 8.461], [7.903, 3.901, 12.136], [1.192, 3.984, 9.151], [9.975, 0.857, 11.791], [2.012, 0.276, 8.691], [4.918, 3.121, 5.458], [3.21, 5.474, 10.821], [10.025, 1.533, 5.614], [2.207, 0.903, 10.158], [5.635, 9.074, 13.519], [5.218, 4.506, 9.399], [3.613, 2.255, 5.968], [4.841, 6.965, 9.47], [5.703, 10.157, 14.72], [1.939, 9.867, 21.956], [8.945, 8.196, 23.086], [0.206, 5.759, 21.477], [1.993, 10.398, 18.326], [9.004, 2.847, 20.902], [9.732, 2.008, 14.965], [8.955, 4.77, 21.983], [3.325, 6.309, 17.333], [5.421, 7.744, 19.316], [7.196, 6.951, 23.214], [7.178, 6.177, 15.752], [7.605, 0.98, 20.546], [5.444, 1.804, 22.66], [2.152, 7.889, 17.549], [6.819, 9.08, 19.375], [3.482, 6.619, 19.492], [3.661, 5.89, 15.395], [6.287, 7.648, 14.14], [3.686, 0.468, 22.493], [7.188, 0.468, 22.504], [5.443, 8.204, 23.079], [1.602, 8.346, 14.855], [3.693, 3.923, 20.409], [0.126, 2.823, 16.701], [3.035, 2.959, 14.978], [3.698, 9.39, 23.796], [6.128, 0.375, 17.385], [8.946, 1.8, 22.676], [0.349, 1.271, 18.028], [1.729, 4.574, 14.98], [4.167, 0.644, 18.488], [3.706, 5.763, 21.476], [0.297, 6.38, 19.43], [1.945, 1.804, 22.658], [6.91, 6.206, 19.579], [1.934, 7.297, 21.279], [8.602, 9.674, 19.714], [3.645, 1.326, 20.584], [9.156, 2.732, 18.826], [4.013, 9.273, 19.526], [1.974, 2.861, 20.816], [5.456, 4.776, 21.973], [0.423, 0.429, 16.088], [0.185, 0.466, 22.503], [5.436, 7.296, 21.273], [3.696, 6.949, 23.216], [6.759, 8.45, 16.337], [0.191, 9.386, 23.804], [1.645, 2.598, 18.858], [7.71, 6.05, 17.743], [7.185, 9.389, 23.804], [8.772, 3.998, 14.604], [1.955, 4.774, 21.974], [0.196, 6.945, 23.223], [7.194, 3.67, 20.556], [7.211, 5.76, 21.476], [0.221, 3.938, 20.442], [6.988, 4.08, 17.453], [0.731, 2.973, 14.024], [5.445, 9.869, 21.944], [2.111, 9.716, 16.12], [2.786, 0.082, 14.457], [6.884, 3.919, 15.465], [7.419, 2.016, 17.997], [5.364, 2.909, 20.889], [1.942, 8.199, 23.084], [4.204, 9.466, 16.81], [9.392, 5.298, 17.41], [0.107, 1.217, 20.621], [8.949, 7.293, 21.278], [8.939, 9.863, 21.958], [2.165, 8.467, 19.472], [0.095, 8.763, 19.61], [4.385, 6.287, 13.669], [6.766, 7.428, 15.407], [9.333, 5.216, 14.162], [0.056, 5.556, 14.577], [1.921, 4.911, 17.044], [5.562, 2.106, 19.007], [3.976, 2.47, 15.855], [7.884, 2.117, 15.996], [5.291, 6.676, 17.621], [2.24, 1.678, 13.479], [9.184, 1.009, 13.238], [6.052, 5.011, 13.579], [4.203, 8.379, 13.185], [10.072, 7.516, 19.152], [2.094, 9.084, 13.132], [3.579, 1.635, 16.861], [0.289, 4.261, 18.199], [8.931, 0.347, 18.185], [8.907, 7.698, 18.496]]}, "structure_after_r2SCAN": {"cell_angstrom": [10.5, 10.5, 29.0], "elements": "Si O Si O O O O Si Si Si O Si Si O O O O O Si O O O Si Si O O Si O O Si Si O Si O O O O O Si O O Si O O O O O Si Si O O O O Si Si O O O O O O Si Si O O O O Si O Si O O O Hf Hf O Hf Hf O Hf Hf O O O O O O O O O Hf Hf Hf O O O O O O O Hf Hf Hf Hf O O O O Hf O O O Hf O O Hf O O O O O Hf O O O O O Hf O O O O Hf O Hf Hf Hf Hf O O O O O Hf O Sc B B O O O B O O Sc O O O B Sc O Sc O O", "tags": "11111001000011011001110101010110000100111000010100101100000111001011101122211121121121111122211112121112121211111212221211212212111211111211122111111111111111111111", "positions_angstrom": [[6.392, 6.982, 9.726], [6.499, 9.782, 12.306], [1.909, 6.23, 11.714], [3.566, 1.802, 12.14], [7.087, 0.412, 9.799], [4.228, 0.771, 6.142], [3.615, 0.023, 8.497], [0.106, 5.124, 9.692], [8.544, 1.323, 6.258], [1.654, 8.799, 6.763], [7.317, 7.693, 6.24], [6.32, 3.353, 6.294], [7.192, 5.502, 12.494], [7.124, 2.919, 10.069], [10.498, 6.438, 8.684], [6.638, 6.24, 11.166], [9.105, 4.558, 9.768], [3.289, 8.769, 6.593], [4.272, 9.977, 7.112], [6.686, 8.507, 10.064], [0.829, 0.526, 12.35], [8.42, 6.265, 13.258], [1.027, 1.058, 5.974], [5.748, 3.067, 9.278], [3.034, 5.487, 8.159], [4.545, 2.164, 9.767], [7.544, 6.204, 6.882], [0.561, 5.524, 11.181], [8.376, 9.32, 8.123], [5.505, 10.077, 16.22], [8.452, 3.464, 10.762], [3.107, 3.1, 7.269], [0.102, 6.146, 7.104], [7.594, 2.522, 5.71], [7.888, 10.376, 5.842], [9.658, 2.458, 11.099], [9.104, 5.886, 6.575], [1.35, 9.315, 8.304], [3.735, 1.153, 10.704], [9.532, 0.095, 10.358], [1.752, 7.795, 11.819], [2.081, 4.222, 7.804], [1.308, 1.248, 7.579], [0.946, 4.78, 6.796], [2.177, 1.953, 5.196], [2.418, 5.596, 13.149], [8.712, 1.345, 7.903], [6.206, 9.902, 10.698], [7.343, 9.203, 6.843], [6.665, 4.953, 6.302], [5.094, 3.158, 15.642], [1.139, 9.95, 5.716], [4.632, 10.282, 10.76], [3.999, 5.681, 9.423], [8.544, 0.18, 9.027], [5.803, 9.532, 7.234], [6.145, 2.661, 7.773], [0.892, 7.412, 6.454], [7.179, 6.339, 8.461], [7.847, 4.089, 12.108], [1.185, 3.992, 9.157], [9.858, 0.981, 11.794], [2.012, 0.276, 8.691], [4.918, 3.121, 5.458], [3.19, 5.735, 10.812], [10.025, 1.533, 5.614], [2.175, 0.913, 10.152], [5.469, 9.33, 13.457], [5.165, 4.565, 9.423], [3.613, 2.255, 5.968], [4.822, 7.053, 9.312], [5.504, 10.438, 14.637], [1.695, 10.252, 21.88], [8.701, 8.58, 23.011], [-0.038, 6.144, 21.402], [1.774, 10.742, 18.272], [8.759, 3.222, 20.822], [9.566, 2.268, 14.918], [8.71, 5.154, 21.908], [3.108, 6.651, 17.256], [5.19, 8.116, 19.236], [6.951, 7.335, 23.138], [6.994, 6.478, 15.705], [7.371, 1.36, 20.466], [5.199, 2.188, 22.585], [1.928, 8.228, 17.477], [6.584, 9.453, 19.331], [3.248, 6.984, 19.415], [3.508, 6.223, 15.332], [6.083, 7.903, 14.102], [3.442, 0.853, 22.418], [6.943, 0.852, 22.429], [5.198, 8.589, 23.004], [1.408, 8.629, 14.807], [3.45, 4.306, 20.333], [-0.063, 3.14, 16.642], [2.903, 3.243, 14.878], [3.453, 9.775, 23.721], [5.903, 0.706, 17.303], [8.701, 2.184, 22.601], [0.128, 1.604, 17.988], [1.573, 4.834, 14.918], [3.947, 0.994, 18.434], [3.462, 6.147, 21.401], [0.06, 6.758, 19.362], [1.7, 2.188, 22.583], [6.672, 6.58, 19.512], [1.69, 7.681, 21.204], [8.371, 10.029, 19.657], [3.407, 1.703, 20.516], [8.934, 3.091, 18.754], [3.778, 9.631, 19.47], [1.739, 3.246, 20.756], [5.212, 5.161, 21.898], [0.204, 0.737, 16.043], [-0.06, 0.85, 22.428], [5.192, 7.68, 21.198], [3.451, 7.333, 23.141], [6.551, 8.763, 16.279], [-0.053, 9.77, 23.729], [1.412, 2.947, 18.811], [7.492, 6.386, 17.69], [6.941, 9.773, 23.729], [8.626, 4.282, 14.578], [1.71, 5.158, 21.899], [-0.048, 7.329, 23.148], [6.951, 4.045, 20.496], [6.966, 6.145, 21.4], [-0.019, 4.312, 20.379], [6.781, 4.405, 17.408], [0.57, 3.213, 13.968], [5.2, 10.253, 21.869], [1.886, 10.015, 16.062], [2.608, 0.346, 14.417], [6.722, 4.205, 15.423], [7.189, 2.345, 17.941], [5.119, 3.29, 20.814], [1.697, 8.584, 23.009], [3.994, 9.768, 16.745], [9.17, 5.636, 17.346], [-0.142, 1.569, 20.542], [8.704, 7.677, 21.203], [8.695, 10.248, 21.883], [1.929, 8.825, 19.392], [-0.14, 9.138, 19.518], [4.262, 6.536, 13.603], [6.564, 7.721, 15.369], [9.192, 5.483, 14.111], [-0.081, 5.828, 14.511], [1.726, 5.233, 16.968], [5.322, 2.461, 18.941], [3.809, 2.765, 15.794], [7.708, 2.419, 15.954], [5.068, 7.016, 17.558], [2.117, 1.928, 13.405], [9.062, 1.168, 13.229], [5.937, 5.223, 13.533], [4.039, 8.636, 13.107], [9.835, 7.889, 19.073], [1.932, 9.309, 13.079], [3.362, 1.952, 16.796], [0.067, 4.6, 18.122], [8.707, 0.697, 18.132], [8.667, 8.053, 18.421]]}, "run_times": ["melt and quench of 2 cells with the learned potential PET-MAD, 64 runs (164 atoms): 2,344 to 6,112 s each on 4 vCPUs (AMD EPYC, Intel Xeon).", "r²SCAN relaxation, 128 runs (164 atoms): 100 to 1,274 s each on 16 vCPUs (AMD EPYC, Intel Xeon).", "HSE06 single point, 4 runs (164 atoms): 484 to 896 s each on 16 vCPUs (AMD EPYC, Intel Xeon)."]}